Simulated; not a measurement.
{"formula": "PbCuAsO4", "space_group": "P-1", "property": "dielectric response", "method": {"name": "r²SCAN perturbation theory, at 0 K", "program": "dft", "known_error": "In our tests of r²SCAN on salts of Pb or Bi, without spin–orbit coupling, the static permittivity was typically 17% from the measured one and up to 68% (12 crystals), and no electronic permittivity under 10 was compared with a measurement."}, "notes": ["Our six compounds of Cu had electronic permittivities 15 to 38% too high.", "The indices and the reflectance, at normal incidence, hold well below the gap and above the vibrations, and the polarisability is by Clausius and Mossotti's relation. A single permittivity is a mean over directions, and the single index and the reflectance follow from the mean electronic permittivity. The principal indices are listed lowest first, and the birefringence is their spread.", "Tensors have x along a and y in the plane of a and b, and a Born tensor is that of the atom at its site's listed position, with a row for each direction of the field. An element's sites are numbered in the structure's order.", "The listed frequencies are harmonic, at Γ and transverse, with each degenerate set given once. Stability away from Γ wasn't calculated.", "The remaining notes are on the crystal's structure and ground state.", "r²SCAN binds monovalent Cu in oxides too weakly against divalent Cu and the metal, by about 0.1 eV for each Cu atom in our test against measurement. So it makes Cu₂O unstable against CuO and Cu, though the real one is stable.", "r²SCAN puts Cu's and Ag's filled d levels too high, so such a compound's gap is typically 0.8 to 1.5 eV too narrow, and can close.", "With spin–orbit coupling a gap in r²SCAN is usually too narrow, so it needn't be nearer the real one than the gap without."], "structure": {"cell": {"a": 4.865, "b": 5.847, "c": 7.996, "alpha": 78.23, "beta": 74.97, "gamma": 84.06}, "sites": [["Pb", "2i", 0.0645, 0.2917, 0.3203], ["Cu", "2i", 0.377, 0.809, 0.9945], ["As", "2i", 0.4231, 0.2007, 0.6853], ["O", "2i", 0.2249, 0.3727, 0.5604], ["O", "2i", 0.2354, 0.9664, 0.8088], ["O", "2i", 0.2702, 0.9059, 0.4368], ["O", "2i", 0.4907, 0.3672, 0.8213]], "relaxed_in": "r²SCAN", "starting_structure": "a calculated one from the Materials Project"}, "values": {"static_permittivity": 12.9, "electronic_permittivity": 4.29, "ionic_permittivity": 8.61, "refractive_index": 2.07, "principal_refractive_indices": [2.017, 2.075, 2.119], "birefringence": 0.101, "reflectance_below_the_gap": 0.122, "electronic_polarisability_Å3_per_formula_unit": 13.4, "static_permittivity_tensor": [[13.9, 2.9, -0.07], [2.9, 16.9, 0.89], [-0.07, 0.89, 7.91]], "electronic_permittivity_tensor": [[4.14, 0, -0.12], [0, 4.42, 0.1], [-0.12, 0.1, 4.3]], "born_charges_e": [{"site": "Pb", "mean": 3.39, "tensor": [[3.25, 0.25, -0.12], [0.16, 3.8, 0.23], [-0.07, 0.11, 3.12]]}, {"site": "Cu", "mean": 0.69, "tensor": [[0.56, -0.19, 0.45], [-0.15, 0.63, -0.23], [0.53, -0.29, 0.88]]}, {"site": "As", "mean": 3.71, "tensor": [[3.87, -0.61, 0.17], [-0.36, 3.55, -0.17], [0.08, 0.06, 3.71]]}, {"site": "O1", "mean": -2.14, "tensor": [[-2.15, 0.75, -0.78], [0.63, -2.26, -0.2], [-0.75, -0.05, -2.02]]}, {"site": "O2", "mean": -1.74, "tensor": [[-1.87, -0.37, -0.18], [-0.57, -1.71, 0.31], [-0.1, 0.29, -1.65]]}, {"site": "O3", "mean": -2.18, "tensor": [[-2.18, 0.57, 0.84], [0.66, -2.15, 0.13], [0.85, -0.04, -2.21]]}, {"site": "O4", "mean": -1.73, "tensor": [[-1.49, -0.4, -0.38], [-0.37, -1.86, -0.07], [-0.54, -0.07, -1.83]]}], "infrared_active_frequencies_cm-1": [61, 67, 108, 133, 141, 158, 169, 257, 295, 316, 353, 437, 497, 567, 761, 764, 780, 816], "permittivity_that_each_adds": [1.72, 2.28, 0.5, 0.64, 1.32, 0.19, 0.22, 0.05, 0.06, 0.18, 0.32, 0.24, 0.17, 0.13, 0.14, 0.17, 0.19, 0.07], "other_optical_frequencies_cm-1": [50, 71, 74, 90, 110, 129, 132, 143, 178, 214, 231, 319, 330, 388, 403, 520, 569, 761, 787, 796, 821], "highest_polar_longitudinal_frequency_cm-1": 867}, "ground_state": {"method": "r²SCAN", "program": "dft", "energy_above_hull_meV_per_atom": 5, "magnetic_order": "none"}, "notes_on_the_results": {"notes": ["Of the 8.61 that the ions add to the mean permittivity, 2.28 comes from the vibration at 67 cm⁻¹ (kinetic energy 44% Cu, 34% Pb and 17% O), 1.72 from that at 61 cm⁻¹ (42% Cu, 35% Pb and 19% O) and 1.32 from that at 141 cm⁻¹ (36% O, 31% As, 19% Pb and 14% Cu). The polar vibrations' mean frequency, weighted by what each adds and taken over inverse squares, is 87 cm⁻¹.", "The lowest optical vibration's kinetic energy is 85% Pb, and the highest one's 89% O and 11% As.", "The structure's symmetry forbids piezoelectricity."]}, "run_times": {"this_property": ["r²SCAN DFPT Γ-point phonons, permittivity and Born charges with their ground state (14 atoms, 72 k-points, further k-points of its own for the field's response): 61 s on 16 vCPUs (AMD EPYC)."]}}